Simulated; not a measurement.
{"material": "NbNi₃ on InP(001)", "family": "metallic compounds on III–V and II–VI semiconductors", "design": {"semiconductor": "InP", "face": "(001)", "contact": "NbNi3"}, "name": "NbNi₃ on InP(001)", "semiconductor": "InP", "semiconductor_face": "(001)", "contact": "NbNi3", "contact_structure": "relaxed from COD 1522733", "contact_space_group": "Pmmn", "spin": "none, so any magnetic order is left out", "terminating_element": null, "segregated_element": null, "method": "Periodic cells of alternating semiconductor and contact, each with two interfaces and its own orientation of the contact, which takes the strain. The learned potential PET-MAD chose each cell's endings and arrangement. Our DFT code then relaxed all but the semiconductor's middle in r²SCAN (PAW, 480 eV). A barrier joins r²SCAN's Fermi level to the bulk's HSE06 band edges through the electrostatic potential in that middle, with spin–orbit coupling in the valence edge. It and the interface energy are means of the cell's two interfaces. The interface energy is against the bulk semiconductor and the strained contact, whose strain energy is the learned potential's, at the chemical potentials given, which are in the middle of any range that is left free, and against the pure element for any added atoms. That with no reservoir has each cell at the potentials that favour it least, of those that the two crystals allow. A relaxation has settled once its forces are under 0.12 eV/Å and the next step promises under 0.03 eV, or once they are under 0.35 eV/Å and two steps have gained under 0.03 eV.", "check_against_measurements": {"summary": "This method failed its comparison with measurements on such contacts. Against 47 published barriers of cleanly laid contacts on III–V crystals, nearly all pure metals and two on an antimony-covered face, it was 0.30 eV off (root mean square), and 0.19 eV too low on average. The difference between two contacts on one crystal was 0.22 eV off, which is worse than the 0.17 eV of predicting none, though the difference between two semiconductors under one metal did beat that. These compounds, the ordered alloys and interface energies are unchecked. So these values are this method's, and aren't known to be a real contact's.", "properties": {}}, "notes": ["every interface is clean and at 0 K; the search lets the outer 3 to 4 Å of each crystal mix, which for a reactive metal can take up most or all of the contact, as that may be only 11 Å thick", "the search is short and can miss the lowest arrangement, and the barriers have no image lowering or band bending", "the k-mesh is shifted to leave out the zone's centre, so states at a band's very edge aren't sampled; a negative barrier means that the Fermi level lies in the band, and its size is rough", "VASP supplied the band edges' small steps from the k-mesh to the true extrema, and the spin–orbit shift"], "caution": "Some of these results are doubtful; see the notes after them.", "electron_barrier_eV": 0.4, "hole_barrier_eV": 0.93, "hse06_band_gap_eV": 1.34, "interface_energy_J_per_m2": 0.44, "interface_energy_with_no_reservoir_J_per_m2": 0.81, "values_are": "means over the cells", "cells_without_a_result": 0, "barrier_standard_error_eV": 0.14, "barrier_standard_error_is": "from the 0.14 eV by which such a contact's cells usually scatter", "chemical_potentials_against_the_elements_eV": {"In": -0.38, "P": -0.38, "Nb": -0.56, "Ni": -0.19}, "cells": [{"contact_face": "(111)", "contact_strains_percent": [0.2, -5.0], "area_angstrom2": 69.7, "formula": "In32Nb16Ni55P37", "electron_barrier_eV": 0.4, "hole_barrier_eV": 0.93, "interface_energy_J_per_m2": 0.44, "rough_electron_barriers_at_the_semiconductors_upper_and_lower_faces_from_the_field_in_its_middle_eV": [0.33, 0.48], "k_mesh": [4, 2, 1], "largest_force_eV_per_angstrom": 0.107, "relaxation_settled": true, "thickest_mixed_layer_angstrom": 1.9, "contact_atoms": 71, "contact_atoms_over_3.6_angstrom_from_the_semiconductors": 31, "structure_from_the_learned_potential": {"lattice_angstrom": [[4.174, 4.174, 0.0], [-8.349, 8.349, 0.0], [-2.946, 3.568, 36.588]], "species": ["Ni", "Ni", "Ni", "Ni", "Nb", "Nb", "Ni", "Ni", "Ni", "Ni", "Nb", "P", "Nb", "P", "Ni", "Ni", "P", "Ni", "Ni", "Ni", "P", "Ni", "Ni", "P", "In", "In", "In", "In", "P", "P", "P", "P", "In", "In", "In", "In", "P", "P", "P", "P", "In", "In", "In", "In", "P", "P", "P", "P", "In", "In", "In", "In", "P", "P", "P", "P", "In", "In", "In", "In", "P", "P", "P", "P", "In", "In", "In", "In", "P", "P", "P", "P", "In", "In", "In", "In", "P", "P", "P", "P", "In", "In", "In", "In", "Ni", "P", "P", "Ni", "Ni", "P", "Ni", "Ni", "Ni", "Ni", "Ni", "P", "Nb", "Nb", "Ni", "Ni", "Ni", "Ni", "Nb", "Nb", "Ni", "Ni", "Ni", "Ni", "Ni", "Ni", "Ni", "Ni", "Nb", "Nb", "Ni", "Ni", "Ni", "Ni", "Nb", "Nb", "Ni", "Ni", "Ni", "Ni", "Ni", "Ni", "Ni", "Ni", "Nb", "Nb", "Ni", "Ni", "Ni", "Ni", "Nb", "Nb", "Ni", "Ni", "Ni", "Ni"], "cartesian_positions_angstrom": [[-1.504, 9.736, -15.498], [0.653, 3.516, -15.384], [3.065, 3.675, -15.168], [-3.15, 5.844, -15.161], [-1.195, 7.399, -14.739], [0.847, 1.008, -14.706], [-2.838, 3.507, -14.692], [-4.997, 9.665, -14.62], [-3.068, 11.068, -14.161], [-0.947, 5.024, -14.013], [-4.763, 7.352, -13.895], [-0.729, 2.925, -13.76], [1.639, 5.252, -13.673], [-4.022, 4.922, -13.251], [1.859, 2.726, -13.125], [-2.118, 9.034, -13.054], [-4.557, 12.116, -12.828], [-2.495, 6.447, -12.655], [-6.408, 8.543, -12.43], [-2.646, 3.455, -12.337], [-0.221, 6.228, -12.206], [-4.329, 10.009, -12.233], [-0.183, 1.642, -12.166], [-3.867, 7.954, -11.671], [-2.326, 10.455, -10.614], [1.749, 2.072, -10.479], [-1.757, 2.026, -10.264], [-1.998, 6.307, -10.139], [-6.302, 8.311, -8.959], [2.05, 4.096, -8.874], [-2.103, 4.141, -8.804], [-1.987, 8.488, -8.848], [4.18, 4.118, -7.416], [0.016, 4.162, -7.346], [0.004, 8.392, -7.3], [-4.187, 8.365, -7.483], [-0.005, 2.043, -5.919], [0.003, 6.263, -5.894], [-4.162, 6.328, -5.901], [-4.181, 10.403, -5.919], [-2.087, 10.436, -4.428], [-6.262, 10.436, -4.428], [2.087, 6.262, -4.428], [-2.087, 6.262, -4.428], [-6.262, 8.349, -2.952], [2.087, 4.174, -2.952], [-2.087, 4.174, -2.952], [-2.087, 8.349, -2.952], [0.0, 8.349, -1.476], [-4.174, 8.349, -1.476], [4.174, 4.174, -1.476], [0.0, 4.174, -1.476], [-4.174, 6.262, 0.0], [-4.174, 10.436, 0.0], [0.0, 2.087, 0.0], [0.0, 6.262, 0.0], [2.087, 6.262, 1.476], [-2.087, 6.262, 1.476], [-2.087, 10.436, 1.476], [2.087, 2.087, 1.476], [-2.087, 4.174, 2.952], [-2.087, 8.349, 2.952], [-6.262, 8.349, 2.952], [2.087, 4.174, 2.952], [4.174, 4.174, 4.428], [0.0, 4.174, 4.428], [0.0, 8.349, 4.428], [-4.174, 8.349, 4.428], [-0.02, 2.106, 5.909], [0.011, 6.25, 5.928], [-4.14, 6.247, 5.905], [-4.211, 10.441, 5.9], [-2.091, 10.437, 7.295], [2.051, 2.212, 7.389], [2.094, 6.284, 7.434], [-2.069, 6.145, 7.414], [-6.281, 8.383, 8.703], [-2.062, 8.318, 8.759], [2.178, 4.244, 8.964], [-2.029, 4.126, 9.005], [-4.191, 8.341, 10.111], [-0.096, 8.115, 10.359], [0.178, 0.222, 10.405], [0.465, 4.524, 10.865], [-1.851, 3.466, 11.17], [-5.453, 6.594, 11.923], [-5.476, 10.26, 12.094], [0.545, 2.233, 12.256], [-1.658, 8.665, 12.42], [-1.671, 1.779, 12.51], [-3.396, 5.198, 12.558], [0.353, 6.678, 12.608], [-4.241, 8.438, 12.574], [-6.669, 8.39, 12.745], [3.426, 3.914, 12.747], [-1.827, 6.59, 13.161], [-1.099, 4.108, 13.58], [-3.231, 10.408, 13.73], [1.342, 4.547, 13.846], [-4.856, 6.554, 14.072], [-0.721, 1.714, 14.452], [-2.889, 8.03, 14.53], [1.857, 2.091, 14.513], [-0.332, 8.326, 14.65], [-2.588, 5.664, 15.064], [-4.594, 11.95, 15.162], [-0.105, 5.932, 15.209], [-6.312, 8.049, 15.309], [-2.327, 3.261, 15.685], [-4.421, 9.531, 15.794], [0.142, 3.49, 15.868], [-1.948, 9.754, 16.011], [2.074, 5.012, 16.416], [-4.175, 7.116, 16.527], [0.485, 1.178, 16.61], [-1.629, 7.401, 16.659], [2.352, 2.645, 17.082], [-3.904, 4.722, 17.098], [-3.45, 11.316, 17.326], [-1.376, 5.017, 17.283], [-5.668, 8.682, 17.772], [0.578, 6.574, 17.685], [-1.106, 2.609, 17.96], [-3.174, 8.895, 18.047], [0.772, 4.097, 18.398], [-5.456, 6.188, 18.49], [3.264, 4.322, 18.685], [-2.98, 6.394, 18.742], [1.066, 1.696, 19.136], [-1.016, 7.938, 19.135], [-4.744, 10.363, 19.402], [-2.671, 4.065, 19.345], [-7.014, 7.67, 19.795], [-0.813, 5.567, 19.827], [-4.467, 7.985, 19.988], [1.723, 5.854, 19.945], [-2.512, 9.481, 20.532], [-0.494, 3.23, 20.408], [2.013, 3.455, 20.724], [-4.22, 5.511, 20.72]]}, "structure_relaxed_in_r2scan": {"lattice_angstrom": [[4.174, 4.174, 0.0], [-8.349, 8.349, 0.0], [-2.886, 3.57, 36.618]], "species": ["Ni", "Ni", "Ni", "Ni", "Nb", "Nb", "Ni", "Ni", "Ni", "Ni", "Nb", "P", "Nb", "P", "Ni", "Ni", "P", "Ni", "Ni", "Ni", "P", "Ni", "Ni", "P", "In", "In", "In", "In", "P", "P", "P", "P", "In", "In", "In", "In", "P", "P", "P", "P", "In", "In", "In", "In", "P", "P", "P", "P", "In", "In", "In", "In", "P", "P", "P", "P", "In", "In", "In", "In", "P", "P", "P", "P", "In", "In", "In", "In", "P", "P", "P", "P", "In", "In", "In", "In", "P", "P", "P", "P", "In", "In", "In", "In", "Ni", "P", "P", "Ni", "Ni", "P", "Ni", "Ni", "Ni", "Ni", "Ni", "P", "Nb", "Nb", "Ni", "Ni", "Ni", "Ni", "Nb", "Nb", "Ni", "Ni", "Ni", "Ni", "Ni", "Ni", "Ni", "Ni", "Nb", "Nb", "Ni", "Ni", "Ni", "Ni", "Nb", "Nb", "Ni", "Ni", "Ni", "Ni", "Ni", "Ni", "Ni", "Ni", "Nb", "Nb", "Ni", "Ni", "Ni", "Ni", "Nb", "Nb", "Ni", "Ni", "Ni", "Ni"], "cartesian_positions_angstrom": [[-1.542, 9.739, -15.527], [0.615, 3.517, -15.417], [3.029, 3.642, -15.17], [-3.17, 5.822, -15.145], [-1.222, 7.431, -14.749], [0.828, 1.011, -14.734], [-2.869, 3.489, -14.664], [-5.038, 9.644, -14.601], [-3.083, 11.038, -14.167], [-0.928, 5.023, -14.011], [-4.778, 7.318, -13.867], [-0.721, 2.924, -13.785], [1.627, 5.226, -13.672], [-3.97, 4.883, -13.2], [1.864, 2.712, -13.117], [-2.092, 9.045, -13.031], [-4.57, 12.124, -12.844], [-2.446, 6.433, -12.641], [-6.472, 8.588, -12.5], [-2.628, 3.366, -12.324], [-0.214, 6.164, -12.178], [-4.325, 10.001, -12.231], [-0.238, 1.665, -12.168], [-3.815, 7.941, -11.687], [-2.356, 10.486, -10.616], [1.758, 2.084, -10.511], [-1.733, 2.031, -10.217], [-1.994, 6.361, -10.115], [-6.286, 8.336, -8.966], [2.051, 4.091, -8.871], [-2.103, 4.176, -8.81], [-1.97, 8.529, -8.836], [4.186, 4.123, -7.423], [0.014, 4.168, -7.346], [0.023, 8.4, -7.286], [-4.172, 8.371, -7.483], [-0.005, 2.047, -5.914], [0.002, 6.266, -5.89], [-4.162, 6.338, -5.894], [-4.178, 10.412, -5.918], [-2.087, 10.436, -4.428], [-6.262, 10.436, -4.428], [2.087, 6.262, -4.428], [-2.087, 6.262, -4.428], [-6.262, 8.349, -2.952], [2.087, 4.174, -2.952], [-2.087, 4.174, -2.952], [-2.087, 8.349, -2.952], [0.0, 8.349, -1.476], [-4.174, 8.349, -1.476], [4.174, 4.174, -1.476], [0.0, 4.174, -1.476], [-4.174, 6.262, 0.0], [-4.174, 10.436, 0.0], [0.0, 2.087, 0.0], [0.0, 6.262, 0.0], [2.087, 6.262, 1.476], [-2.087, 6.262, 1.476], [-2.087, 10.436, 1.476], [2.087, 2.087, 1.476], [-2.087, 4.174, 2.952], [-2.087, 8.349, 2.952], [-6.262, 8.349, 2.952], [2.087, 4.174, 2.952], [4.174, 4.174, 4.428], [0.0, 4.174, 4.428], [0.0, 8.349, 4.428], [-4.174, 8.349, 4.428], [-0.023, 2.104, 5.903], [0.017, 6.251, 5.921], [-4.136, 6.251, 5.899], [-4.21, 10.44, 5.898], [-2.085, 10.437, 7.285], [2.048, 2.216, 7.386], [2.095, 6.292, 7.444], [-2.064, 6.149, 7.411], [-6.282, 8.383, 8.704], [-2.049, 8.32, 8.759], [2.19, 4.243, 8.963], [-2.002, 4.145, 8.999], [-4.184, 8.351, 10.1], [-0.088, 8.175, 10.351], [0.19, 0.189, 10.42], [0.432, 4.472, 10.837], [-1.896, 3.474, 11.205], [-5.485, 6.617, 11.896], [-5.501, 10.222, 12.091], [0.519, 2.219, 12.241], [-1.645, 8.687, 12.455], [-1.683, 1.746, 12.486], [-3.389, 5.229, 12.57], [0.355, 6.684, 12.589], [-4.217, 8.414, 12.555], [-6.682, 8.381, 12.758], [3.399, 3.874, 12.718], [-1.803, 6.602, 13.151], [-1.094, 4.105, 13.582], [-3.243, 10.393, 13.737], [1.369, 4.554, 13.871], [-4.874, 6.55, 14.068], [-0.727, 1.72, 14.434], [-2.899, 8.024, 14.545], [1.851, 2.098, 14.501], [-0.346, 8.334, 14.663], [-2.598, 5.667, 15.046], [-4.604, 11.97, 15.149], [-0.122, 5.928, 15.203], [-6.32, 8.058, 15.331], [-2.339, 3.244, 15.682], [-4.431, 9.532, 15.798], [0.127, 3.48, 15.874], [-1.962, 9.746, 16.036], [2.058, 4.995, 16.431], [-4.188, 7.111, 16.541], [0.462, 1.182, 16.628], [-1.635, 7.401, 16.671], [2.353, 2.624, 17.084], [-3.905, 4.713, 17.102], [-3.451, 11.324, 17.327], [-1.371, 5.008, 17.282], [-5.661, 8.686, 17.785], [0.582, 6.573, 17.699], [-1.11, 2.599, 17.981], [-3.157, 8.89, 18.057], [0.767, 4.098, 18.403], [-5.457, 6.195, 18.497], [3.263, 4.314, 18.681], [-2.97, 6.386, 18.74], [1.075, 1.695, 19.148], [-0.998, 7.936, 19.153], [-4.74, 10.372, 19.423], [-2.66, 4.069, 19.362], [-6.993, 7.662, 19.807], [-0.78, 5.558, 19.809], [-4.448, 7.99, 19.996], [1.754, 5.854, 19.975], [-2.492, 9.486, 20.547], [-0.465, 3.236, 20.421], [2.022, 3.452, 20.758], [-4.2, 5.524, 20.734]]}}], "notes_on_the_results": {"notes": ["in cell 1 the two interfaces together are rich in the semiconductor's anions, as the search could choose among a face's endings and add atoms; a real contact with fewer to draw on could have another barrier", "in its cell the two crystals have mixed, so the interface isn't abrupt: the barrier there is that of the mixed layer found, and not of the contact's own crystal and face, and the interface energy includes the heat of that reaction, as far as this thin cell and short search let it go", "the search could add or remove atoms at the chemical potentials given, as if from a reservoir, and the interface energy includes what that gained; had the two crystals been their only source, with pure elements left over, the same cells would give 0.81 J/m², or less if those elements reacted in turn"]}, "run_times": ["structure search with the learned potential PET-MAD (140 atoms): 711 s on 16 vCPUs (AMD EPYC).", "r²SCAN relaxation in our DFT code (140 atoms): 353 s on 16 vCPUs (Intel Xeon).", "r²SCAN single point in our DFT code (140 atoms): 1,621 s on 16 vCPUs (Intel Xeon)."]}